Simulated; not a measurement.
{"step": "C2* → 2 C*", "face": "W(110)", "about": "Part of a network of reactions for the thermal atomic layer deposition of W on itself. The slab was cut from the crystal at rev-vdW-DF2's lattice (a = 3.172 Å), and is 6.7 Å thick, with its lowest 50% of atoms held. In rev-vdW-DF2's tests of this slab with Cl, CO and an adatom, a finer k-mesh than the energies' moved an energy of adsorption by up to 0.04 eV (2.1%), a wider cell (where the site was the same) by 0.010 eV (0.5%), and more held layers by 0.02 eV (0.8%), where the percentages are of those energies' mean size.", "method": "Plane-wave PAW DFT in our DFT code. rev-vdW-DF2 made the structures and vibrations, from starts that learned potentials proposed, and r²SCAN+rVV10, optB88-vdW and RPBE are single points on those structures. optB88-vdW is close kin to rev-vdW-DF2, so their agreement shows little, and RPBE has no dispersion, so it binds large fragments too weakly. A star marks what is adsorbed. Each fragment is alone in its cell on a clean face, where a film that grows is crowded and rough. Energies are electronic, with no zero-point energy unless they say so. The slab is W64, with its lowest 32 atoms held, in a cell of 1.14 nm² by 20 Å, with a dipole correction. Its k-mesh is 3×3 for structures and 3×3 for energies, which are extrapolated from a Gaussian smearing of 0.2 eV. Each energy had a search for lower electronic states. rev-vdW-DF2's also tested for a magnet, and the other methods have spin only where it found one. Wavenumbers are with the slab held still, so by the reduced mass the stretch of a bond to one of its atoms is too low, by up to about half where that atom is much the lighter. Reactants and products are each at their lowest found, and apart, from runs that aren't among those timed here. Atoms count as bonded within 1.22 times the sum of their covalent radii plus 0.1 Å, and hollows of different stacking aren't told apart.", "search": "The learned potential PET-MAD began 18 scans and 40 guesses with the bonds half made, and refined the lowest, which it also tried at 24 other places. Another learned potential climbed from 32 copies of the lowest tops. DFT tried 2 of the lowest paths, and a lower one may exist. Moves between sites and conformers are taken to be faster than the step. One calculator jumped between all these structures, which is the likely cause of any warning on its trajectory's energy.", "known_errors": ["Against 15 barriers of small molecules on Ru, Rh, Ir and NiAl, derived from measurements (three are those of functionals that match molecular beams, one of them RPBE), the mean absolute error was 0.41 eV (46% of the mean size) in rev-vdW-DF2, 0.50 (55%) in r²SCAN+rVV10, 0.35 (39%) in optB88-vdW and 0.16 (18%) in RPBE. On average rev-vdW-DF2 put the 7 from the gas 0.56 eV (77%) too low, the 5 splittings on the surface 0.29 eV (31%) too low and the 3 recombinations 0.28 eV (22%) too high. In rev-vdW-DF2, 29 differences between them of over 0.2 eV (0.87 on average) were 58% off, and 86% had the right sign. So rev-vdW-DF2 missed our pass mark (0.2 eV and 25%, with differences under 50% off and 85% right in sign). RPBE met it. Trends between faces are barely tested. No measured case had a halogen, a precursor or a large ligand, or was on Mo or a silicide.", "No measured case had B, Si, P, a bare cluster or a C–C scission, and the error in an energy of formation grows with each atom.", "A random 162 steps were searched again on PET-MAD alone, about three times as hard and from another seed. In rev-vdW-DF2 its top was over 0.1 eV lower (about 14% of a typical barrier) in 24, and that much higher in 11. Only 10 of the lower ones were converged saddles that lead to the products, and those were at most 0.5 eV lower.", "As a test of the program alone, VASP made r²SCAN+rVV10 single points on the same structures for 1099 steps of smaller fragments without spin. Its barriers differed from our DFT code's by a mean 0.004 eV (0.6% of their mean size), and by at most 0.03."], "outcome": "The top is a saddle that was converged on DFT's forces, with a negative curvature along its mode. DFT relaxations from its two sides gave the structures before and after it. Those could stop at 0.05 eV/Å, so either may be a shelf and no true minimum.", "top_above_the_reactants_eV": {"rev-vdW-DF2": 1.89, "r²SCAN+rVV10": 1.94, "optB88-vdW": 1.89, "RPBE": 1.86, "range": "0.08 eV, 4% of their mean size (0.05 eV without RPBE)"}, "reaction_energy_eV": {"rev-vdW-DF2": 0.17, "r²SCAN+rVV10": 0.07, "optB88-vdW": 0.24, "RPBE": 0.37, "range": "0.30 eV, 141% of their mean size (0.17 eV without RPBE)", "signs": "agree"}, "rates": {"about": "By transition-state theory, at kT/h over the highest in free energy of the top and the two sides, with no tunnelling, diffusion or count of equivalent paths. Where two fragments meet, a constant is per site, and is to be multiplied by both coverages. The adsorbate's atoms vibrate harmonically on a rigid slab, with imaginary modes and those under 50 cm⁻¹ raised to that, which understates the entropy of what is loosely bound.", "°C": [200, 300, 400], "forward": {"rev-vdW-DF2_zero_point_change_to_the_top_eV": -0.08, "rev-vdW-DF2_prefactor_over_the_top_at_300_°C_per_s": "1.2e+13", "log10_rate_constant_per_s": {"rev-vdW-DF2": [-6.3, -2.8, -0.4], "r²SCAN+rVV10": [-6.9, -3.3, -0.8], "optB88-vdW": [-6.3, -2.8, -0.4], "RPBE": [-6.0, -2.6, -0.2], "range": [0.9, 0.7, 0.6], "range_without_RPBE": [0.6, 0.5, 0.4]}}, "backward": {"rev-vdW-DF2_zero_point_change_to_the_top_eV": -0.05, "rev-vdW-DF2_prefactor_over_the_top_at_300_°C_per_s": "8.8e+12", "log10_rate_constant_per_s": {"rev-vdW-DF2": [-4.8, -1.7, 0.5], "r²SCAN+rVV10": [-6.5, -3.1, -0.6], "optB88-vdW": [-4.1, -1.1, 1.0], "RPBE": [-2.5, 0.2, 2.2], "range": [4.0, 3.3, 2.8], "range_without_RPBE": [2.4, 2.0, 1.6]}}}, "in_rev-vdW-DF2": {"apart": {"C2*": "C to 3 W (×2)", "C*": "C to 5 W"}, "along_the_path": {"before": {"eV_against_the_top_on_the_structures_mesh": -1.05, "parting_C1–C2_Å": 1.4, "bonded": "C to 3 W (×2)"}, "top": {"eV_against_the_top_on_the_structures_mesh": 0.0, "parting_C1–C2_Å": 2.04, "bonded": "C to 3 W (×2)"}, "after": {"eV_against_the_top_on_the_structures_mesh": -1.12, "parting_C1–C2_Å": 3.26, "bonded": "C to 3 W (×2)"}}, "at_the_top": {"bonds_to_the_slab_Å": {"C1–W(s)": [2.01, 2.05, 2.3], "C2–W(s)": [2.01, 2.05, 2.3]}, "bader_charge_e": -1.94, "bader_charges_e": {"C1": -0.97, "C2": -0.97}, "work_function_eV": {"clean": 5.02, "with_it": 5.24}, "d_band_centre_of_the_bonded_atoms_when_clean_eV": 0.0, "largest_move_of_a_slab_atom_Å": 0.1, "wavenumbers_cm-1": "431i 280 517 519 583 597", "structure_Å": "C1 0.00 0.00 1.26; C2 2.02 0.26 1.26; W(s) 1.49 -1.23 0.02; W(s) 0.52 1.49 0.02; W(s) -1.23 -1.13 0.08; W(s) 3.24 1.40 0.08"}}, "run_times": ["a search for a fragment's poses with the learned potential PET-MAD (66 atoms): 62 s on 16 vCPUs (AMD EPYC).", "a search for a step's saddles with the learned potential PET-MAD (66 atoms): 762 s on 16 vCPUs (Intel Xeon).", "rev-vdW-DF2 search for a saddle and its ends in our DFT code, with the learned potential PET-MAD choosing the steps (66 atoms): 1,116 s on 16 vCPUs (Intel Xeon).", "rev-vdW-DF2 relaxation of a slab in our DFT code (64 atoms): 78 s on 16 vCPUs (Intel Xeon).", "rev-vdW-DF2 single point on a slab in our DFT code, with a search for lower electronic states, 3 runs (64 to 66 atoms): 62 to 666 s each on 16 vCPUs (AMD EPYC, Intel Xeon).", "r²SCAN+rVV10 single point on a slab in our DFT code, with a search for lower electronic states, 2 runs (64 to 66 atoms): 130 to 145 s each on 16 vCPUs (AMD EPYC).", "optB88-vdW single point on a slab in our DFT code, with a search for lower electronic states, 2 runs (64 to 66 atoms): 53 s each on 16 vCPUs (AMD EPYC, Intel Xeon).", "RPBE single point on a slab in our DFT code, with a search for lower electronic states, 2 runs (64 to 66 atoms): 32 to 33 s each on 16 vCPUs (AMD EPYC, Intel Xeon).", "searches for saddles and their ends with a learned potential, and not DFT (66 atoms): 4 s on one shared H100.", "rev-vdW-DF2 force constants of an adsorbate by finite differences in our DFT code (66 atoms): 814 s on 16 vCPUs (Intel Xeon)."]}